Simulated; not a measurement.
{"formula": "Cr3Ni7", "space_group": "C2/m", "property": "relaxed structure and formation energy", "method": {"name": "r²SCAN", "program": "dft", "known_error": "On magnetic metals in our tests, it missed measured formation enthalpies by 0.08 eV per atom and volumes by 2% on average. Its competing phases and elements may have used any of our builds. Put on one zero, their energies agreed within 0.13 meV per atom in nine of ten, but about one magnetic run in fifty ended in another state."}, "notes": ["A learned potential took the relaxation's first steps, and DFT finished it. No distortion of lower symmetry was looked for, except any that an order of spins or orbitals brings, so the crystal may be unstable against one.", "The hull is built from a list of measured and predicted phases of these elements, in the same method. Most of those were relaxed by a learned potential and then loosely by DFT, which in a few left the potential's cell as it was.", "In our tests the cohesive energies of 22 transition metals missed by 0.4 eV per atom on average, and a compound carries its elements' errors in proportion.", "The states at the Fermi level are averaged over about 0.1 eV.", "A label such as Cr1 counts that element's sites, in the structure's order.", "The formation energy is relative to antiferromagnetic bcc Cr and ferromagnetic fcc Ni.", "Our list of phases has no other structure of this formula, so none was compared.", "r²SCAN puts the magnetic metals Cr, Fe and Co too low in energy beside many of their compounds, so one that has been made can seem unstable, most of all where that element is among its competing phases. In our tests, the formation energies of CoSb, Co₂P, Zr₂Co, HfCo₂, FeGe, FeSi and Cr₃Si lay about 0.1 to 0.2 eV per atom above measured ones, but those of Pt's alloys with Cr or Fe (CrPt₃, FePt, FePt₃ and Fe₃Pt) lay about as far below.", "r²SCAN can give a metal moments that are too large, or that the real one lacks, and can choose the wrong order."], "structure": {"cell": {"a": 12.777, "b": 3.526, "c": 5.02, "beta": 100.74}, "sites": [["Cr", "2a", 0, 0, 0], ["Cr", "4i", 0.199, 0, 0.6038], ["Ni", "2c", 0, 0, 0.5], ["Ni", "4i", 0.1997, 0, 0.0986], ["Ni", "4i", 0.4012, 0, 0.1992], ["Ni", "4i", 0.4006, 0, 0.7003]], "relaxed_in": "r²SCAN", "before_relaxation": {"source": "a calculated one from the Alexandria database", "space_group": "C2/m", "cell": {"a": 12.776, "b": 3.48, "c": 5.049, "beta": 99.41}, "sites": [["Cr", "2a", 0, 0, 0], ["Cr", "4i", 0.2073, 0, 0.5963], ["Ni", "2c", 0, 0, 0.5], ["Ni", "4i", 0.1981, 0, 0.0961], ["Ni", "4i", 0.4002, 0, 0.2056], ["Ni", "4i", 0.4014, 0, 0.7033]]}}, "values": {"formation_energy_eV_per_atom": 0.033, "energy_above_hull_meV_per_atom": 33, "cohesive_energy_eV_per_atom": 4.27, "band_gap_eV": 0.0, "states_at_fermi_level_per_eV_per_atom": 1.13, "unenhanced_sommerfeld_coefficient_mJ_per_K2_per_mol_of_atoms": 2.67, "density_g_per_cm3": 8.47, "volume_Å3_per_atom": 11.11, "magnetic_order": "antiferromagnetic", "kind_of_order_is_decided_in_this_method": true, "net_moment_μB_per_formula_unit": 0.0, "dimensions_of_bonding": 3, "is_polar": false, "nearest_neighbours_Å": {"Cr–Ni": 2.48, "Ni–Ni": 2.49}, "neighbours": {"Cr1": "12 Ni (4 at 2.48, 4 at 2.50 and 4 at 2.51 Å) [cuboctahedron]", "Cr2": "10 Ni at 2.48 to 2.54 Å and 2 Cr at 2.53 Å [cuboctahedron]", "Ni1": "8 Ni (4 at 2.49 and 4 at 2.50 Å) and 4 Cr (2 at 2.50 and 2 at 2.51 Å) [cuboctahedron]", "Ni2": "5 Cr (1 at 2.48, 3 at 2.51 and 1 at 2.54 Å) and 7 Ni at 2.49 to 2.53 Å [cuboctahedron]", "Ni3": "4 Cr (2 at 2.48 and 2 at 2.49 Å) and 8 Ni at 2.49 to 2.53 Å [cuboctahedron]", "Ni4": "7 Ni (3 at 2.49, 3 at 2.50 and 1 at 2.52 Å) and 5 Cr (2 at 2.50, 2 at 2.52 and 1 at 2.53 Å) [cuboctahedron]"}, "lowest_mixture_of_other_formulas": [{"formula": "Ni", "share_of_atoms": 0.7}, {"formula": "Cr", "share_of_atoms": 0.3}], "energy_above_that_mixture_meV_per_atom": 33}, "notes_on_the_results": {"notes": ["The relaxed crystal is itself among the listed phases, one from Alexandria."]}, "run_times": {"relaxation_and_ground_state": ["The learned potential PET-OMat, first guess at the structure, which DFT may not use (10 atoms): 13 s on 4 vCPUs (AMD EPYC).", "r²SCAN single point, 3 runs (10 atoms): from 17 s (392 k-points, light settings) to 55 s (800 k-points, spin-polarised) on 4 vCPUs, summing to 92 s.", "r²SCAN single point, 18 runs (spin-polarised): from 9 s (10 atoms, 480 k-points, light settings) to 98 s (20 atoms, 432 k-points) on 16 vCPUs, summing to 8.8 min.", "r²SCAN relaxation (10 atoms, 360 k-points, spin-polarised, 7 steps): 62 s on 4 vCPUs (Intel Xeon 6975P-C).", "r²SCAN relaxation, 2 runs (20 atoms, spin-polarised): 42 s (168 k-points, 6 steps) and 1.8 min (180 k-points, 7 steps) on 16 vCPUs (AMD EPYC).", "r²SCAN single point with band energies, 2 runs (20 atoms, 432 k-points, spin-polarised): 60 s (bands at 151 k-points) and 72 s (bands at 152 k-points) on 16 vCPUs (AMD EPYC).", "Together these used 3.8 vCPU-hours."]}}